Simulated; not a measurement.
{"formula": "SnSi2Te6", "space_group": "C2/c", "property": "Bader charges", "method": {"name": "r²SCAN+rVV10, with Bader's analysis of the density", "program": "our DFT code", "known_error": "In our tests on over 100 crystals, our DFT code's and VASP's mean charges of an element differed by 0.01 e in the median, and by about 0.3 e at most, in perchlorates, where our DFT code's match a calculation with all the electrons."}, "notes": ["Sites are numbered by element in the order of the structure's list, and are given only where an element's atoms differ by 0.05 e or more.", "A Bader charge is not an oxidation state: in a salt it's usually smaller, and in an alloy it also counts how the atoms share the space.", "Our own script averages the atoms' charges, and gives any maximum of the density on a bond between two like atoms of a non-metal or metalloid to those atoms.", "The values leave out spin–orbit coupling."], "caution": "The crystal's structure or ground state is in some doubt; see the notes after the results.", "structure": {"cell": {"a": 13.295, "b": 12.518, "c": 7.214, "beta": 104.18}, "sites": [["Sn", "4e", 0, 0.128, 0.25], ["Si", "8f", 0.193, 0.441, 0.2227], ["Te", "8f", 0.1131, 0.0662, 0.6714], ["Te", "8f", 0.1253, 0.3941, 0.5152], ["Te", "8f", 0.146, 0.2782, 0.003]], "relaxed_in": "r²SCAN+rVV10", "starting_structure": "a calculated one from the Alexandria database"}, "values": {"mean_charges_e": {"Sn": 0.71, "Si": 0.75, "Te": -0.37}, "charges_of_unlike_sites_e": {"Te1": -0.54, "Te2": -0.38, "Te3": -0.19}, "mean_basin_volumes_Å3": {"Sn": 27.5, "Si": 17.1, "Te": 38.2}}, "ground_state": {"method": "r²SCAN+rVV10", "program": "our DFT code", "energy_above_hull_meV_per_atom": 102, "magnetic_order": "none"}, "notes_on_the_results": {"notes": ["The remaining notes are on the crystal's structure and ground state.", "In r²SCAN+rVV10, a gap as narrow as this crystal's is often half the real one, or less."]}, "run_times": {"this_property": ["Our DFT code, r²SCAN+rVV10 single point with Bader charges (18 atoms, 75 k-points): 20 s on 16 vCPUs (AMD EPYC)."]}}